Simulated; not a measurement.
{"formula": "C4H12N2NiO6S2", "space_group": "P2_1/c", "property": "refractive index and optical absorption", "method": {"name": "r²SCAN+rVV10 by independent particles, moved to HSE06's gap, without excitons, local fields, phonons or spin–orbit coupling", "program": "dft", "known_error": "We have no test on magnets, and in our tests on 54 other crystals with direct gaps over 1.2 eV, it missed the refractive index measured below the gap by 3% on average."}, "notes": ["In a magnet one shift for all transitions is crude, and those within an ion's own shell, which colour many such crystals, are missing. Local fields would lower the index and the absorption most for light polarised perpendicular to its chains.", "The onsets share the error of HSE06's gap. In our tests on 44 magnetic insulators of 3d metals, HSE06 missed the measured gap, mostly an edge of absorption, by 0.7 eV on average, and was usually too wide.", "Coordinates of k are in the reciprocal axes of the conventional cell.", "The remaining notes are on the crystal's structure and ground state.", "Without a U, the gap in r²SCAN+rVV10 of a compound with moments on an open d shell can be several times too narrow.", "r²SCAN+rVV10 can choose the wrong magnetic order, or give one to a crystal that really has none."], "caution": "Some of these results are doubtful; see the notes after them.", "values": {"refractive_index_at_long_wavelengths": 1.6, "electronic_permittivity": 2.55, "refractive_index_at_589_nm": 1.61, "refractive_index_at_589_nm_by_polarisation": {"along b": 1.6, "nearly perpendicular to the bc plane": 1.61, "at 5° from c": 1.62}, "birefringence_at_long_wavelengths": 0.017, "birefringence_at_589_nm": 0.017, "abbe_number": 84, "onset_of_direct_absorption_at_1_per_μm_eV": 6.12, "onset_above_band_gap_eV": 0.99, "onset_of_direct_absorption_at_10_per_μm_eV": 6.97, "direct_absorption_at_589_nm_per_μm": 0, "efficiency_of_an_ideal_solar_cell_0.5_μm_thick_by_direct_absorption_percent": 0.0}, "structure": {"cell": {"a": 5.024, "b": 8.094, "c": 11.946, "beta": 106.5}, "sites": [["N", "4e", 0.0741, 0.2492, 0.9961], ["H", "4e", 0.0056, 0.263, 0.2752], ["H", "4e", 0.1107, 0.7019, 0.0511], ["H", "4e", 0.1153, 0.1997, 0.5772], ["H", "4e", 0.2798, 0.0555, 0.4361], ["H", "4e", 0.3261, 0.1816, 0.2669], ["H", "4e", 0.4883, 0.2281, 0.4964], ["Ni", "2a", 0, 0, 0], ["C", "4e", 0.228, 0.2418, 0.8188], ["C", "4e", 0.2845, 0.1903, 0.4415], ["O", "4e", 0.24, 0.5646, 0.3893], ["O", "4e", 0.2578, 0.5096, 0.1899], ["O", "4e", 0.3401, 0.546, 0.6467], ["S", "4e", 0.354, 0.0394, 0.8122]], "relaxed_in": "r²SCAN+rVV10", "starting_structure": "a measured one from the Crystallography Open Database"}, "ground_state": {"method": "r²SCAN+rVV10", "program": "dft", "energy_above_hull_meV_per_atom": 166, "magnetic_order": "ferromagnetic", "kind_of_order_is_decided_in_this_method": false}, "notes_on_the_results": {"notes": ["Every transition is moved up by 2.71 eV, which makes the least direct gap 5.92 eV, as in HSE06. The band gap in HSE06 is 5.13 eV, and without a phonon or the flip of a spin nothing is absorbed between the two.", "The transition across r²SCAN+rVV10's least direct gap, at the zone-boundary point k = (0.5, 0, 0), is forbidden or nearly so: its Kane energy 2|p|²/m is under 0.01 eV. No transition at that point up to 3.0 eV higher has a mean Kane energy of 1 eV.", "Some polarisation reaches 1 per μm at 6.07 eV, but from 6.27 to 6.58 eV none does, and only at 7.51 eV do they all. The first polarisation lies nearly perpendicular to the bc plane and the last at 33° from c, 54° apart. In between, the strongest absorption falls back to 0.00 per μm, at 6.44 eV.", "Up to 13 eV, the mean ε₂, smoothed, has peaks of 0.68 at 7.7 eV and 0.53 at 9.1 eV.", "A weaker band lies below the main absorption, and the onset at 1 per μm may be either's.", "The remaining notes are on the crystal's structure and ground state.", "The magnetic order is undecided, since the lowest states are too close to rank with confidence."]}, "run_times": {"this_property": ["HSE06 single point with band energies (54 atoms, 16 k-points, bands at 4 k-points, spin-polarised): 84 s on 16 vCPUs (AMD EPYC).", "r²SCAN+rVV10 single point with independent-particle optics, 2 runs (54 atoms, 96 k-points, spin-polarised): 2.0 min (1 k-point for the optics, 83 empty bands) and 38 min (131 empty bands) on 16 vCPUs (AMD EPYC).", "Together these used 11 vCPU-hours."]}}